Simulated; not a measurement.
{"reaction": "[Sb(OH)₄]⁻ + H₄SiO₄ ⇌ [Sb(H₂SiO₄)(OH)₂(H₂O)]⁻ + H₂O", "what": "Exchange of hydroxide, oxide or water for H₄SiO₄, to give Sb(III) with 1 × silicate, at a net charge of −1", "ligand": {"name": "silicate", "as_a_neutral_molecule": "H₄SiO₄", "SMILES_without_its_movable_protons,_and_with_its_donors_numbered": "[O-:1][Si]([O-:2])([O-:3])[O-:4]"}, "about": "An equilibrium in water at 25 °C and infinite dilution, of the sort that decides what wet etches, cleans and polishes dissolve and keep in solution. A complex here has one central atom, and is given in its lowest form found, with whatever number of bound waters that has. Ions and ligands are crossed to fill series, so many of these species would really precipitate, polymerise or react further, or form too slowly to be seen, and none of that is considered.", "series": ["Exchange of hydroxide, oxide or water for H₄SiO₄, to give M(III) with 1 × silicate, at a net charge of −1", "Exchange of hydroxide, oxide or water for L, with a charge of 0, to give Sb(III) with 1 × L, at a net charge of −1", "Exchange of hydroxide, oxide or water for H₄SiO₄, to give Sb(III) with n × silicate, at a net charge of −1", "Exchange of hydroxide, oxide or water for H₄SiO₄, to give Sb(III) with 1 × silicate, at a net charge of q"], "method": {"solvent": "There are two models of the water, both inside a continuum. The fuller one gives each solute 12 explicit outer waters, beyond any that are bound to its centre. The other has no outer waters. The continuum has no hydrogen bonds, and hydrates small or highly charged ions too weakly, so without outer waters a reaction that neutralises charge is often too favourable by many powers of ten.", "structures": "The learned potential OrbMol-v2, with a cheap continuum and corrections from DFT, searched the number of bound waters, the donors, the protons' places, the shape and the conformation. The lowest forms were then relaxed in B3LYP-D4 by PySCF, in C-PCM water with SMD's radii, with def2-SVP on H to F, def2-TZVP on heavier atoms (less the main groups' f functions), and diffuse functions on N, chalcogens and halogens. They were ranked by their free energy in ωB97M-V, the main method, less 8 kJ/mol for each bound water, which is our estimate of its gain from outer waters. The lowest was given outer waters, as were any close second and any likely form with one or two more bound waters, which may last only among outer ones. The lowest of those was then taken, by that method and the potential's vibrations, or by DFT's own where those were in doubt. It's used in every method. The model with no outer waters uses the form from which that cluster was begun, which needn't be its own lowest. Except under its clusters, a species is described below as it is with no outer waters.", "outer_waters": "The learned potential searched about 250 arrangements of the outer waters on that form, and B3LYP-D4 relaxed the whole of the likeliest cluster in which the solute keeps its protons and ligands. Its vibrations are from one-sided differences of DFT's forces, less the potential's estimate of their anharmonic error. A solute X has the chemical potential of X(H₂O)₁₂, less that of (H₂O)₁₂ at a twelfth of the liquid's concentration. One minimum so stands for the liquid's many arrangements. Bound waters may come off as it relaxes, which leaves more than 12 outer ones, and those further ones are subtracted at water's own chemical potential. The solute's conformation isn't searched again among the waters, so it may keep an inner hydrogen bond that they would really open. A free ligand, or an ion with only water's ligands, usually has the mean of two or three independent searches. Any CCSD(T) value with outer waters is ωB97M-V's, plus what CCSD(T) changes in the reaction without them, in which each proton is for this counted as H₃O⁺ less H₂O. There is none if a species has another form among the waters.", "free_energies": "All methods share the terms for nuclear motion: a rigid rotor with B3LYP-D4's unscaled harmonic vibrations, from differences of its forces, with Grimme's free-rotor entropy for modes under about 100 cm⁻¹. Small imaginary wavenumbers, which waters' nearly free turns often give, count as real. The terms include the spin's multiplicity and the symmetry number, which for a complex and its clusters is that of its donors on the nearest ideal polyhedron, halved if it's chiral and its ligand isn't. A linear complex has the whole molecule's, if that is larger. Other forms, conformers and orbital degeneracy aren't counted. Solutes are at 1 mol/L, and water is the pure liquid.", "energies": "Final energies are single points by PySCF, in the def2-TZVPD basis with density fitting, in SMD's continuum of water at 25 °C, with SMD18's radii for Br and I and at least 2 Å for each metal. Elements past Kr have def2's scalar-relativistic core potentials, and there is no other relativity, no spin–orbit coupling and no counterpoise correction. The second continuum is C-PCM, with 1.2 times the van der Waals radii (1.32 Å for H, and at least 2.4 Å for metals) and no surface tensions. The values in a vacuum are on the same structures. There most ions with two or more negative charges don't bind their last electrons, which only the basis holds in. CCSD(T) is a composite estimate of its basis limit in a vacuum, with ωB97M-V's solvation energy added: Hartree–Fock in quadruple zeta, MP2's correlation extrapolated from triple and quadruple zeta (both by PySCF), and Psi4's DLPNO-CCSD(T) less its local MP2 in triple zeta, with its normal cut-offs, but for a tight one on pairs and looser ones on triples. The bases are jun-cc-pV(n+d)Z for H, B to F and Al to Cl, cc-pwCVnZ for the d block, and aug-cc-pwCVnZ less its highest diffuse shell for the heavier p block, with core potentials from Cu on. The d block's outer cores and the heavier p block's d shells are correlated, and other cores are frozen. On 14 small reactions of ours, the local approximation was 0.014 eV (0.6% of their mean size) from canonical CCSD(T) on average, and at most 0.04 eV (3%), and bound every complex a little too weakly.", "water": "With outer waters, a water molecule's chemical potential is the step from (H₂O)₁₂ to (H₂O)₁₃, by the means of about 16 searches of each. Without them, it's that of one molecule in the continuum, at 55.34 mol/L.", "properties": "Charges, spins and Wiberg's bond orders are of ωB97M-V's orbitals in SMD, in intrinsic atomic orbitals that are built on the free atoms' Hartree–Fock orbitals. The frontier levels are that calculation's too, where the lowest empty one is often a diffuse state, and the dipole is about the centre of mass.", "tests": "Of 464 species that were searched again with twice the starts, 13 came out over 14 kJ/mol lower with outer waters, which is 2.5 powers of ten in a constant, and 13 as much higher. The largest fall was 25 kJ/mol. Of 925 searches of outer waters on ions that had several, 1 ended over 25 kJ/mol above their middle one, or the lower of two. Such a stray is left out, but wouldn't be noticed in a complex with a ligand, which nearly always has only one. In 189 reactions with no outer waters, ωB97M-V/def2-QZVPPD was 2.9 kJ/mol from the main method on average (4.2% of their free energies' mean size). In 189 reactions with no outer waters, ωB97M-V by Psi4 was 0.9 kJ/mol from the main method on average (1.3% of their free energies' mean size).", "runs": "The runs below include those on rival forms, whose warnings needn't apply to the forms that are used."}, "results": [{"model": "with 12 outer waters", "equation": "[Sb(OH)₄]⁻ + H₄SiO₄ ⇌ [Sb(H₂SiO₄)(OH)₂(H₂O)]⁻ + H₂O", "known_error": "We found too few measured constants of this sort to check it. As a rough guide, this is the check of our binding constants. Against 553 binding constants that were measured, or follow from measured constants, ωB97M-V's values with 12 outer waters were 2.5 powers of ten off on average (50% of their mean size), with a mean error of +1.8.", "scatter": "Independent searches of one solute's outer waters scatter by about 6 kJ/mol, which here is a standard deviation of about 1.3 in the value.", "log₁₀ K of exchange": {"ωB97M-V": 4.1, "PBE0-D3(BJ)": 4.3, "r²SCAN-D4": 3.0, "CCSD(T)": 4.3}, "agreement": "The 4 methods agree in sign, and span 1.3, or 32% of ωB97M-V's value. They share the structures and the model of the water, whose errors aren't in that spread."}, {"model": "with no outer waters", "equation": "[Sb(OH)₄]⁻ + H₄SiO₄ ⇌ [Sb(H₂SiO₄)(OH)₂(H₂O)]⁻ + H₂O", "known_error": "We found too few measured constants of this sort to check it. As a rough guide, this is the check of our binding constants. Against 553 binding constants that were measured, or follow from measured constants, ωB97M-V's values with no outer waters were 9.3 powers of ten off on average (185% of their mean size), with a mean error of +9.3.", "log₁₀ K of exchange": {"ωB97M-V": 2.9, "PBE0-D3(BJ)": 3.4, "r²SCAN-D4": 3.0, "LC-ωPBE-D3(BJ)": 3.4, "CCSD(T)": 3.1}, "agreement": "The 5 methods agree in sign, and span 0.5, or 17% of ωB97M-V's value. They share the structures and the model of the water, whose errors aren't in that spread.", "in_another_continuum": {"ωB97M-V in C-PCM": 1.9}}], "free_energy's_parts_kJ_per_mol": {"ωB97M-V energy in a vacuum": -20.6, "ωB97M-V SMD solvation": -14.4, "B3LYP-D4 nuclear motion, with spin and symmetry": 18.6, "total with no outer waters": -16.4, "ωB97M-V change to the model with outer waters": -6.8, "total with 12 outer waters": -23.2}, "species": [{"species": "[Sb(OH)₄]⁻", "spin": "singlet", "coordination_number": 4, "shape": "seesaw", "bonds_to_the_centre": [{"donor": "OH", "B3LYP-D4_lengths_Å": [2.046, 2.047, 2.145, 2.206], "ωB97M-V_bond_orders": [0.63, 0.63, 0.52, 0.46]}], "ωB97M-V_charges_e": {"Sb": 1.53, "OH, on average": -0.63}, "most_positive_proton": {"on": "O", "ωB97M-V_charge_e": 0.38, "B3LYP-D4_bond_length_Å": 0.971}, "ωB97M-V_levels_eV": {"highest filled": -8.727, "lowest empty": 1.057}, "ωB97M-V_dipole_D": 5.67, "ωB97M-V_SMD_solvation_energy_kJ_per_mol": -292.5, "CCSD_T1_diagnostic": 0.0166, "B3LYP-D4_zero_point_energy_kJ_per_mol": 130.6, "symmetry_number": 2, "searched": {"relaxations by the learned potential": 264, "constitutions ranked by DFT": 8, "forms that DFT began to relax": 7}, "other_forms": [{"form": "[SbO(OH)₂]⁻", "spin": "singlet", "shape": "trigonal pyramidal", "donors": {"OH": 2, "O": 1}, "free_energy_above_it_with_no_outer_waters_kJ_per_mol": {"ωB97M-V": 14.5, "PBE0-D3(BJ)": 12.0, "r²SCAN-D4": 15.4, "LC-ωPBE-D3(BJ)": 11.3}}], "its_clusters_with_outer_waters": [{"hydrogen_bonds_given_to_the_outer_waters": 3, "hydrogen_bonds_taken_from_them": 6, "ωB97M-V_charge_on_them_e": -0.43, "B3LYP-D4_bonds_to_the_centre_Å": {"OH": [2.039, 2.039, 2.157, 2.272]}, "ωB97M-V_chemical_potential_less_that_with_no_outer_waters_kJ_per_mol": -0.2}, {"hydrogen_bonds_given_to_the_outer_waters": 4, "hydrogen_bonds_taken_from_them": 6, "ωB97M-V_charge_on_them_e": -0.41, "B3LYP-D4_bonds_to_the_centre_Å": {"OH": [2.044, 2.045, 2.158, 2.257]}, "ωB97M-V_chemical_potential_less_that_with_no_outer_waters_kJ_per_mol": 1.3}, {"hydrogen_bonds_given_to_the_outer_waters": 4, "hydrogen_bonds_taken_from_them": 8, "ωB97M-V_charge_on_them_e": -0.54, "B3LYP-D4_bonds_to_the_centre_Å": {"OH": [2.044, 2.053, 2.189, 2.212]}, "ωB97M-V_chemical_potential_less_that_with_no_outer_waters_kJ_per_mol": -2.4}]}, {"species": "H₄SiO₄", "spin": "singlet", "the_ligands'_movable_protons_are_on": {"O": 4}, "most_positive_proton": {"on": "O", "ωB97M-V_charge_e": 0.428, "B3LYP-D4_bond_length_Å": 0.969}, "ωB97M-V_most_negative_donor's_charge_e": -0.92, "ωB97M-V_levels_eV": {"highest filled": -11.719, "lowest empty": 0.585}, "ωB97M-V_dipole_D": 0.04, "ωB97M-V_SMD_solvation_energy_kJ_per_mol": -61.8, "CCSD_T1_diagnostic": 0.011, "B3LYP-D4_zero_point_energy_kJ_per_mol": 146.7, "symmetry_number": 2, "searched": {"relaxations by the learned potential": 176, "constitutions ranked by DFT": 1, "forms that DFT began to relax": 5}, "its_clusters_with_outer_waters": [{"hydrogen_bonds_given_to_the_outer_waters": 4, "hydrogen_bonds_taken_from_them": 5, "ωB97M-V_charge_on_them_e": 0.13, "ωB97M-V_chemical_potential_less_that_with_no_outer_waters_kJ_per_mol": 3.9}, {"hydrogen_bonds_given_to_the_outer_waters": 4, "hydrogen_bonds_taken_from_them": 5, "ωB97M-V_charge_on_them_e": 0.13, "ωB97M-V_chemical_potential_less_that_with_no_outer_waters_kJ_per_mol": 3.7}, {"hydrogen_bonds_given_to_the_outer_waters": 4, "hydrogen_bonds_taken_from_them": 5, "ωB97M-V_charge_on_them_e": 0.12, "ωB97M-V_chemical_potential_less_that_with_no_outer_waters_kJ_per_mol": 6.5}]}, {"species": "[Sb(H₂SiO₄)(OH)₂(H₂O)]⁻", "spin": "singlet", "coordination_number": 4, "shape": "seesaw", "opposite_each_other": ["H₂O and OH"], "bonds_to_the_centre": [{"donor": "O of H₂SiO₄", "B3LYP-D4_lengths_Å": [2.001], "ωB97M-V_bond_orders": [0.67]}, {"donor": "OH", "B3LYP-D4_lengths_Å": [2.024, 2.047], "ωB97M-V_bond_orders": [0.68, 0.65]}, {"donor": "H₂O", "B3LYP-D4_lengths_Å": [2.696], "ωB97M-V_bond_orders": [0.14]}], "ωB97M-V_charges_e": {"Sb": 1.61, "H₂SiO₄": -1.42, "OH, on average": -0.57, "H₂O": -0.05}, "the_ligands'_movable_protons_are_on": {"O": 2}, "most_positive_proton": {"on": "O", "ωB97M-V_charge_e": 0.409, "B3LYP-D4_bond_length_Å": 0.968}, "ωB97M-V_levels_eV": {"highest filled": -9.441, "lowest empty": 0.805}, "ωB97M-V_dipole_D": 10.5, "ωB97M-V_SMD_solvation_energy_kJ_per_mol": -337.9, "CCSD_T1_diagnostic": 0.0152, "B3LYP-D4_zero_point_energy_kJ_per_mol": 222.6, "symmetry_number": 0.5, "searched": {"relaxations by the learned potential": 220, "constitutions ranked by DFT": 22, "forms that DFT began to relax": 9}, "other_forms": [{"form": "[Sb(H₃SiO₄)(OH)₃]⁻", "spin": "singlet", "shape": "seesaw", "donors": {"O of H₃SiO₄": 1, "OH": 3}, "the_ligands'_movable_protons_are_on": {"O": 3}, "free_energy_above_it_with_no_outer_waters_kJ_per_mol": {"ωB97M-V": -8.3, "PBE0-D3(BJ)": -6.1, "r²SCAN-D4": -7.8, "LC-ωPBE-D3(BJ)": -5.2}}, {"form": "[Sb(H₂SiO₄)(OH)₂]⁻", "spin": "singlet", "shape": "trigonal pyramidal", "donors": {"O of H₂SiO₄": 1, "OH": 2}, "the_ligands'_movable_protons_are_on": {"O": 2}, "free_energy_above_it_with_no_outer_waters_kJ_per_mol": {"ωB97M-V": -0.1, "PBE0-D3(BJ)": 1.6, "r²SCAN-D4": 4.5, "LC-ωPBE-D3(BJ)": -1.4}}], "B3LYP-D4_harmonic_wavenumbers_cm⁻¹": "20 36 50 87 104 119 143 179 190 207 222 240 272 303 307 373 381 388 433 490 498 529 560 767 783 835 859 865 886 913 1000 1083 1581 2514 3770 3778 3811 3817 3819", "B3LYP-D4_atoms_Å": "Sb 0.000 0.000 0.000; O 2.713 0.603 -3.413; Si 1.962 1.586 -2.293; O 1.305 2.794 -3.247; O 2.903 2.153 -1.151; O 0.731 0.643 -1.748; O -1.823 -0.117 -0.924; O -0.562 1.842 0.625; O 2.243 1.065 1.051; H 3.492 0.982 -3.846; H 1.007 3.582 -2.769; H -2.333 -0.857 -0.559; H 0.158 2.232 1.146; H 2.854 0.335 1.229; H 2.590 1.518 0.190", "forms_compared_with_outer_waters": {"about": "Each is from its own search, and as DFT left it. Their free energies are by ωB97M-V and the learned potential's vibrations, and are unsure by about 10 kJ/mol. ", "forms": [{"form": "[Sb(H₂SiO₄)(OH)₂(H₂O)]⁻", "spin": "singlet", "shape": "seesaw", "donors": {"O of H₂SiO₄": 1, "OH": 2, "H₂O": 1}, "the_ligands'_movable_protons_are_on": {"O": 2}, "free_energy_kJ_per_mol": 0}, {"form": "[Sb(H₃SiO₄)(OH)₃]⁻", "spin": "singlet", "shape": "seesaw", "donors": {"O of H₃SiO₄": 1, "OH": 3}, "the_ligands'_movable_protons_are_on": {"O": 3}, "free_energy_kJ_per_mol": 3}]}, "its_clusters_with_outer_waters": [{"hydrogen_bonds_given_to_the_outer_waters": 5, "hydrogen_bonds_taken_from_them": 6, "ωB97M-V_charge_on_them_e": -0.2, "B3LYP-D4_bonds_to_the_centre_Å": {"O of H₂SiO₄": [1.999], "OH": [2.026, 2.027], "H₂O": [2.883]}, "ωB97M-V_chemical_potential_less_that_with_no_outer_waters_kJ_per_mol": -11.6}], "the_first_cluster's_B3LYP-D4_atoms_Å": "Sb 0.000 0.000 0.000; O 2.714 0.394 -3.647; Si 2.282 1.187 -2.264; O 1.764 2.687 -2.770; O 3.466 1.325 -1.195; O 0.997 0.345 -1.698; O -1.575 -0.535 -1.156; O -0.788 1.860 0.169; O 2.341 1.211 1.168; H 3.543 0.722 -4.071; H 1.690 3.401 -2.078; H -2.443 -0.398 -0.702; H -0.236 2.463 0.717; H 2.758 0.452 1.633; H 2.844 1.296 0.299; O -4.068 -0.016 -0.053; H -4.284 0.777 -0.607; H -3.977 0.327 0.849; O 5.678 2.381 -2.130; H 4.825 2.026 -1.723; H 5.614 3.345 -2.058; O 4.645 -0.940 -0.491; H 4.227 -0.077 -0.793; H 5.600 -0.807 -0.581; O -4.519 2.094 -1.728; H -3.632 2.539 -1.773; H -5.127 2.770 -1.394; O 5.098 1.395 -4.614; H 4.956 2.123 -5.237; H 5.383 1.830 -3.769; O -2.042 3.201 -1.783; H -1.583 2.982 -2.629; H -1.555 2.686 -1.083; O -0.597 2.597 -4.046; H 0.312 2.669 -3.648; H -0.608 3.190 -4.811; O 1.526 4.665 -0.963; H 0.660 5.091 -1.165; H 1.409 4.295 -0.058; O -0.973 5.706 -1.559; H -1.370 6.177 -0.811; H -1.445 4.835 -1.599; O -1.814 0.056 -3.820; H -1.380 0.924 -3.947; H -1.711 -0.135 -2.857; O 3.647 -1.084 2.045; H 4.354 -0.955 2.695; H 4.102 -1.090 1.163; O 1.058 3.485 1.508; H 1.053 3.902 2.382; H 1.634 2.678 1.575"}], "run_times": ["a search by a learned potential (OrbMol-v2, with a cheap continuum), with single points by B3LYP-D4 in C-PCM water in PySCF, 3 runs (3 to 9 atoms): 18 to 67 s each on 8 vCPUs (AMD EPYC).", "relaxation of the likeliest forms by B3LYP-D4 in C-PCM water, in PySCF, 4 runs (3 to 12 atoms): 17 to 154 s each on 4 vCPUs (AMD EPYC).", "a search by a learned potential (OrbMol-v2, with a cheap continuum), with single points and forces by B3LYP-D4 in C-PCM water in PySCF (12 atoms): 98 s on 8 vCPUs (AMD EPYC).", "vibrations by B3LYP-D4 in C-PCM water, in PySCF, 4 runs (3 to 9 atoms): 5 to 172 s each on 4 vCPUs (AMD EPYC).", "def2-TZVPD single points in PySCF, in four functionals in SMD water, and in ωB97M-V also in C-PCM and a vacuum, 13 runs (3 to 15 atoms): 11 to 420 s each on 4 vCPUs (AMD EPYC, Intel Xeon).", "a search for forms with more bound waters by a learned potential (OrbMol-v2, with a cheap continuum), with single points by B3LYP-D4 in C-PCM water in PySCF, 2 runs (12 to 18 atoms): 28 to 43 s each on 8 vCPUs (AMD EPYC).", "a search of outer waters by a learned potential (OrbMol-v2, with a cheap continuum), 8 runs (45 to 51 atoms): 600 to 1,129 s each on 32 vCPUs (AMD EPYC).", "relaxation with outer waters by B3LYP-D4 in C-PCM water, in PySCF, 8 runs (45 to 51 atoms): 342 to 851 s each on 16 vCPUs (AMD EPYC, Intel Xeon).", "vibrations with outer waters by B3LYP-D4 in C-PCM water, in PySCF, 8 runs (45 to 51 atoms): 1,294 to 2,060 s each on 32 vCPUs (AMD EPYC).", "def2-TZVPD single points in PySCF, in three functionals in SMD water, 8 runs (45 to 51 atoms): 561 to 1,118 s each on 16 vCPUs (AMD EPYC, Intel Xeon).", "a search by a learned potential (OrbMol-v2, with a cheap continuum), with single points and forces by B3LYP-D4 in C-PCM water in PySCF (18 atoms): 429 s on 16 vCPUs (AMD EPYC).", "relaxation of the likeliest forms by B3LYP-D4 in C-PCM water, in PySCF (15 atoms): 483 s on 8 vCPUs (Intel Xeon).", "vibrations by B3LYP-D4 in C-PCM water, in PySCF, 3 runs (12 to 15 atoms): 137 to 214 s each on 16 vCPUs (AMD EPYC, Intel Xeon)."]}